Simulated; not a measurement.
{"formula": "Na2BeSiO4", "space_group": "P2_1/c", "property": "point defect", "of": {"defect": "P on Si's site"}, "method": {"name": "HSE06 supercell at one k-point, with the atoms held where r²SCAN left them after a search in PBEsol, and corrected for its size", "program": "VASP 6.6.1, with our DFT code for the band gap and the permittivities, and pydefect 0.10.1 for the correction"}, "notes": ["Charges from +1 to −1 were calculated, in a supercell of 128 atoms whose images lie 12.1 Å apart. There, at one mean-value k-point, away from Γ, VASP relaxed eleven defect structures with PBEsol, and then, with r²SCAN, the best at each charge that the defect held. A relaxation stops, often at its first step in the second functional, once it is predicted to gain under 4 meV more in the first or 8 meV in the second, and that gain is counted. One that runs out of steps may have up to 50 meV left. The size correction (after Kumagai and Oba) uses a static permittivity of 4.8 to 7.7 by axis.", "Only the nearest neighbours are listed, so longer bonds may be left out.", "The remaining notes are on the crystal's structure and ground state.", "The gap in r²SCAN is typically 20 to 30% too narrow, by our tests."], "caution": "Some of these results are doubtful; see the notes after them.", "values": {"host_band_gap_eV": 6.53, "stable_charges": null, "transition_levels": [{"charges": "+1/-1", "above_valence_band_eV": null, "below_conduction_band_eV": null}]}, "structure": {"cell": {"a": 7.023, "b": 4.938, "c": 9.896, "beta": 90.03}, "sites": [["Na", "4e", 0.0015, 0.2097, 0.1102], ["Na", "4e", 0.2642, 0.6837, 0.1397], ["Be", "4e", 0.499, 0.6582, 0.412], ["Si", "4e", 0.278, 0.156, 0.3419], ["O", "4e", 0.0605, 0.2354, 0.3756], ["O", "4e", 0.3143, 0.6635, 0.8787], ["O", "4e", 0.3174, 0.207, 0.1807], ["O", "4e", 0.4385, 0.168, 0.9254]], "relaxed_in": "r²SCAN", "starting_structure": "a calculated one from the Materials Project"}, "ground_state": {"method": "r²SCAN", "program": "our DFT code", "energy_above_hull_meV_per_atom": 0, "magnetic_order": "none"}, "notes_on_the_results": {"notes": ["VASP then ran HSE06 on three of the defect's structures and on the perfect cell, with the atoms held. Those are the states that were stable in r²SCAN or might become so, and the hybrid hasn't tested any other charge. The valence-band top is the perfect cell's highest level, moved by r²SCAN's step from its k-point to the true top, and the gap of 6.5 eV is HSE06's by our DFT code.", "As the Fermi level rises through the gap, the defect's charge seems to go from +1 to −1. (+1/−1) isn't settled: at a charge of 0, the study in r²SCAN, with self-interaction taken out, traps its electron, and the hybrid binds it less than that study does, and by under 0.6 eV if at all, on a structure from that study. Whatever that state's energy, the charges +1 and −1 cross 6.08 eV above the valence-band top and 0.45 eV below the conduction-band bottom, so the donor level is at least that deep. The charge of −1 may not be stable at all, since the state at a charge of 0 may lie lower.", "Counting from the valence-band top, the study from r²SCAN's energies, in the same gap, has (+1/0) at 5.29 eV. That study's energy at a charge of 0 isn't plain r²SCAN's, whose self-interaction tends to spread a carrier. The trapped electron's energy is taken from its orbital, as calculated in the same structure without that carrier. Not all of that study's levels are settled.", "At a charge of +1, it has 4 O at 1.52 to 1.55 Å, where Si had 4 O at 1.61 to 1.65 Å. At a charge of −1, it has 3 O at 1.62 to 1.69 Å, where Si had 4 O at 1.61 to 1.65 Å (of which 1 O is now 2.16 Å away), and lies 0.4 Å off the site, and one O atom has moved 0.8 Å off its site.", "With self-interaction taken out, the study in r²SCAN traps an electron 1.24 eV from the conduction-band bottom, at a charge of 0. Methods can differ by half an eV or more on such a carrier, even on one structure.", "These further numbers aren't settled. A state at a charge of 0 isn't counted, since a carrier is bound less than in r²SCAN with its self-interaction taken out. If it is counted, then by HSE06's own states, at +1, 0 and −1, (+1/0) lies 0.11 eV inside the conduction band.", "No starting structure put a second electron into the first one's distortion, so a state with two may lie lower than any here, which would deepen its level or add one.", "HSE06 often makes so wide a gap too narrow, by a few tenths of an eV or, in the widest, by over 2 eV, so levels may lie further from one edge or both than is given, and one just inside the true gap may be missed."], "on_the_method": {"known_error": "Twenty donors' levels were 0.13 eV from measured ones on average, but the eight deeper than 0.1 eV were 0.3 off and the worst 1.2."}}, "run_times": {"this_property": ["Our DFT code, r²SCAN single point (32 atoms, 32 k-points): 15 s on 4 vCPUs (Intel Xeon 6975P-C).", "Our DFT code, HSE06 single point with band energies (32 atoms, 18 k-points, bands at 1 k-point): 2.2 min on 16 vCPUs (Intel Xeon).", "Our DFT code, r²SCAN single point with band energies (32 atoms, 72 k-points, bands at 4 k-points): 41 s on 4 vCPUs (Intel Xeon Platinum 8488C).", "Our DFT code, r²SCAN DFPT Γ-point phonons, permittivity and Born charges with their ground state (32 atoms, 32 k-points, further k-points of its own for the field's response): 40 s on 16 vCPUs (AMD EPYC).", "pydefect, finite-size charge corrections, 15 runs: 2 to 3 s each on 4 vCPUs, summing to 31 s.", "Its runs, timed or not, include those on the perfect crystal, and the semilocal search for the defect's structures."]}}